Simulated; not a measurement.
{"formula": "TaSiAs", "space_group": "P4/nmm", "property": "dilute substitutional solute", "of": {"solute": "B", "on_the_site_of": "Si"}, "method": {"name": "r²SCAN supercell, relaxed in a fixed cell and corrected for its strain", "program": "dft", "known_error": "In pure non-magnetic metals, plain r²SCAN missed 22 measured heats of solution by 0.13 eV on average and up to 0.5, 32 changes of volume by 0.6 Å³ and up to 3.8, with transition metals' the worst, and 18 bindings with a vacancy by 0.07 eV and up to 0.2, and all three heats at saturation were 0.3 to 0.7 eV too high; no compound was checked."}, "notes": ["One atom of B took the place of one of Si in a supercell of 48 atoms that repeats every 9.9 Å, and the atoms were relaxed in the fixed cell.", "The values leave out spin–orbit coupling."], "structure": {"origin_choice": 2, "cell": {"a": 3.502, "c": 7.869}, "sites": [["Ta", "2c", 0.25, 0.25, 0.2546], ["Si", "2a", 0.75, 0.25, 0], ["As", "2c", 0.25, 0.25, 0.6126]], "relaxed_in": "r²SCAN", "starting_structure": "a measured one from the Crystallography Open Database"}, "values": {"replaces": "Si", "heat_of_solution_from_its_element_eV": 0.45, "chemical_potential_of_the_replaced_atom_for_that_heat_from_its_element_eV": -0.37, "heat_of_solution_at_saturation_eV": 1.1, "change_of_volume_Å3_per_solute_atom": -8.1}, "ground_state": {"method": "r²SCAN", "program": "dft", "energy_above_hull_meV_per_atom": 0, "magnetic_order": "none"}, "notes_on_the_results": {"notes": ["Its heat of solution on Si is 0.45 eV, counted from α-rhombohedral B (space group R-3m). That is for the growth of the host that favours the solute most, with a chemical potential, counted from the element at 0 K, of −0.37 eV for Si, in equilibrium with solid TaAs from the Materials Project. At saturation the heat on Si is 1.10 eV, with chemical potentials, counted from the elements at 0 K, of −0.46 eV for B and −0.18 eV for Si, in equilibrium with solid TaAs₂ from the Materials Project, solid Ta₅B₁₂ from our own calculations and solid Ta₃B₄ from the Materials Project. That heat depends on how stable solid Ta₅B₁₂ really is, for which only a predicted structure was used. The higher the heat at saturation, the less dissolves there. The other elements' sites weren't calculated, and may be cheaper.", "Relaxing moves the nearest atoms: 4 Si by 0.12 Å inwards; 4 Ta by 0.04 Å inwards. The B stays on the site, and as nearest neighbours has 4 Si at 2.36 Å and 4 Ta at 2.63 Å. By the cell's stress and the host's bulk modulus, each atom of B would shrink the crystal by 8.1 Å³, or 50% of a mean atom's volume. For the fixed cell's strain, 0.03 eV has been taken off its energy there. This state has no moments, and no run started with one on the solute.", "No site between the atoms was calculated, and B usually prefers one in a metal. The cell was relaxed again after the B had been pushed 0.3 Å off its place, so that no symmetry could hold it. That gained no more than 0.02 eV. A lower form may still have been missed. Zero-point motion and the entropy of vibrations are left out."]}, "run_times": {"this_property": ["Choice of a supercell: 2 s on 16 vCPUs (AMD EPYC).", "r²SCAN single point, 3 runs (6 atoms, 1,600 k-points): 12 to 14 s each on 4 vCPUs (AMD EPYC), summing to 39 s.", "r²SCAN single point, 2 runs (48 atoms): 36 s (3×3×3 k-mesh, spin-polarised) and 38 s (200 k-points) on 16 vCPUs (AMD EPYC).", "r²SCAN relaxation in a fixed cell, 3 runs (48 atoms, 3×3×3 k-mesh): from 21 s (4 steps) to 60 s (5 steps) on 16 vCPUs (AMD EPYC), summing to 1.8 min.", "Together these used 51 vCPU-minutes.", "Its runs, timed or not, include those on the perfect crystal, but not any shared ones behind its elements' energies and its competing phases."]}}